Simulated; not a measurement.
{"formula": "NaCdCrCl6", "space_group": "P-31c", "property": "electric field gradients and quadrupole couplings", "method": {"name": "r²SCAN+U+rVV10 (U = 1 eV on Cr)", "program": "dft", "known_error": "In our tests on 74 crystals, none a known magnet or with a U, 83 quadrupole couplings lay typically 10% from the measured ones, but small ones can be far off, and in four salts with nearly degenerate d orbitals Fe's Mössbauer splittings were mostly 1.6 to 3 times too large."}, "notes": ["The gradients are for atoms at rest. Vzz is the tensor's principal value of largest size. A coupling is the size of eQVzz/h, for the isotope's tabulated quadrupole moment Q (Stone, IAEA, INDC(NDS)-0833, 2021).", "The gradients are those of the magnetic state, whose order, uneven filling of the orbitals or slight distortion can give a site a gradient or an asymmetry that the structure's symmetry forbids. Where it makes a site's atoms differ, the largest is given. An NQR line leaves out the hyperfine field of that order, which would split it.", "The remaining notes are on the crystal's structure and ground state.", "In our tests on five chlorides and bromides, the gap in r²SCAN with a U was up to 1.5 eV too narrow.", "r²SCAN+U+rVV10 can choose the wrong magnetic order, or give one to a crystal that really has none."], "caution": "Some of these results are doubtful; see the notes after them.", "values": {"sites": {"Na": {"Vzz_1e21_V_per_m2": -0.099, "asymmetry": 0.01, "isotope": "23Na", "quadrupole_coupling_size_MHz": 0.249, "highest_NQR_line_MHz": 0.125}, "Cd": {"Vzz_1e21_V_per_m2": 2.58, "asymmetry": 0.0}, "Cr": {"Vzz_1e21_V_per_m2": -0.075, "asymmetry": 0.07, "isotope": "53Cr", "quadrupole_coupling_size_MHz": 0.271, "highest_NQR_line_MHz": 0.136}, "Cl": {"Vzz_1e21_V_per_m2": -11.0, "asymmetry": 0.83, "Vzz_axis": "at 88° to its shortest bond (to Cr)", "isotope": "35Cl", "quadrupole_coupling_size_MHz": 21.7, "highest_NQR_line_MHz": 12.0}}}, "structure": {"cell": {"a": 6.426, "c": 11.796}, "sites": [["Na", "2b", 0, 0, 0], ["Cd", "2c", "1/3", "2/3", 0.25], ["Cr", "2d", "2/3", "1/3", 0.25], ["Cl", "12i", 0.0306, 0.3727, 0.633]], "relaxed_in": "r²SCAN+U+rVV10 (U = 1 eV on Cr)", "starting_structure": "a calculated one from the Alexandria database"}, "ground_state": {"method": "r²SCAN+U+rVV10", "program": "dft", "energy_above_hull_meV_per_atom": 12, "magnetic_order": "antiferromagnetic"}, "notes_on_the_results": {"notes": ["By Löwdin's projections, Cl's p orbital along the axis of Vzz holds 1.96 electrons, and the two across it 1.80 each on average. These counts move charge from anions to cations, so they compare only between sites with like neighbours, and to about 0.03 electron. In our tests an imbalance of under 0.2 electron followed the gradient poorly.", "Where the asymmetry is near 1, Vzz's sign and axis say little."]}, "run_times": {"this_property": ["r²SCAN+U+rVV10 single point with electric field gradients (36 atoms, 72 k-points, spin-polarised): 1.8 min on 16 vCPUs (Intel Xeon).", "r²SCAN+U+rVV10 single point (36 atoms, 72 k-points, spin-polarised): 4.1 min on 16 vCPUs (Intel Xeon).", "Together these used 95 vCPU-minutes."]}}